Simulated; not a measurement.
{"formula": "BaCu2Au3", "space_group": "P6/mmm", "property": "Bader charges", "method": {"name": "r²SCAN, with Bader's analysis of the density", "program": "our DFT code", "known_error": "In our tests on over 100 crystals, our DFT code's and VASP's mean charges of an element differed by 0.01 e in the median, and by about 0.3 e at most, in perchlorates, where our DFT code's match a calculation with all the electrons."}, "notes": ["A Bader charge is not an oxidation state: in a salt it's usually smaller, and in an alloy it also counts how the atoms share the space.", "Our own script averages the atoms' charges, and gives any maximum of the density on a bond between two like atoms of a non-metal or metalloid to those atoms.", "Electrons between the atoms, as in an electride, count as an atom's unless the density has a maximum there.", "The values leave out spin–orbit coupling."], "values": {"mean_charges_e": {"Ba": 1.35, "Cu": 0.16, "Au": -0.56}, "mean_basin_volumes_Å3": {"Ba": 24.9, "Cu": 13.5, "Au": 22.7}}, "structure": {"cell": {"a": 5.839, "c": 4.065}, "sites": [["Ba", "1a", 0, 0, 0], ["Cu", "2c", "1/3", "2/3", 0], ["Au", "3g", 0.5, 0, 0.5]], "relaxed_in": "r²SCAN", "starting_structure": "a calculated one from the Alexandria database"}, "ground_state": {"method": "r²SCAN", "program": "our DFT code", "energy_above_hull_meV_per_atom": 75, "magnetic_order": "none"}, "run_times": {"this_property": ["Our DFT code, r²SCAN single point with Bader charges (6 atoms, 972 k-points): 21 s on 4 vCPUs (AMD EPYC)."]}}